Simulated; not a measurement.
{"formula": "ZnPtF6", "space_group": "R-3", "property": "shifts of the vibrations at Γ with pressure", "method": {"name": "harmonic modes at Γ, from force constants by perturbation theory in r²SCAN, in cells with 2% less and more volume, with the shape and atoms relaxed", "program": "The DFT code, with our own scripts for the modes and their slopes", "known_error": "In our tests on 14 insulators without moments, half of 62 measured slopes, all under 10 cm⁻¹ per GPa, were met within 0.4, and nine in ten within 1.1."}, "notes": ["A Grüneisen parameter is −d ln ν/d ln V, and a slope is that times the frequency over the bulk modulus, both at zero pressure and 0 K.", "In our tests, two codes' Grüneisen parameters differed by up to 0.15 for lines above 170 cm⁻¹, and mostly by up to 0.4 for those from 90 to 150, and none under 90 was compared. For a line near 90 cm⁻¹ that pressure softens fast, they were −5.9 and −4.4.", "Polar modes are taken at their transverse frequencies.", "The values leave out spin–orbit coupling.", "The remaining notes are on the crystal's structure and ground state.", "In our tests on compounds of Rh, Ir, Pd, Pt or Au with oxygen or a halogen, the gap in r²SCAN was typically 30 to 50% narrower than HSE06's, which may itself be too wide.", "With spin–orbit coupling a gap in r²SCAN is usually too narrow, so it needn't be nearer the real one than the gap without."], "values": {"highest_mode_slope_cm-1_per_GPa": 2.8, "highest_mode_gruneisen_parameter": 0.18, "least_gruneisen_parameter_of_modes_from_50_cm-1": -0.04, "modes": [{"frequency_cm-1": 143, "symmetry": "Eg", "allowed_in": "Raman", "gruneisen_parameter": 2.3, "slope_cm-1_per_GPa": 8.6, "kinetic_energy_and_motion": "F 100%"}, {"frequency_cm-1": 174, "symmetry": "Eu", "allowed_in": "infrared", "gruneisen_parameter": -0.04, "slope_cm-1_per_GPa": -0.2, "kinetic_energy_and_motion": "Zn 67%, F 21%"}, {"frequency_cm-1": 177, "symmetry": "Au", "allowed_in": "infrared", "gruneisen_parameter": 0.53, "slope_cm-1_per_GPa": 2.4, "kinetic_energy_and_motion": "Zn 66%, F 27%"}, {"frequency_cm-1": 221, "symmetry": "Eu", "allowed_in": "infrared", "gruneisen_parameter": 0.15, "slope_cm-1_per_GPa": 0.8, "kinetic_energy_and_motion": "F 87%"}, {"frequency_cm-1": 227, "symmetry": "Ag", "allowed_in": "Raman", "gruneisen_parameter": 1.29, "slope_cm-1_per_GPa": 7.5, "kinetic_energy_and_motion": "F 100%"}, {"frequency_cm-1": 246, "symmetry": "Ag", "allowed_in": "Raman", "gruneisen_parameter": 1.98, "slope_cm-1_per_GPa": 12.4, "kinetic_energy_and_motion": "F 100%"}, {"frequency_cm-1": 254, "symmetry": "Au", "allowed_in": "infrared", "gruneisen_parameter": 0.24, "slope_cm-1_per_GPa": 1.6, "kinetic_energy_and_motion": "F 78%, Pt 21%"}, {"frequency_cm-1": 257, "symmetry": "Eg", "allowed_in": "Raman", "gruneisen_parameter": 0.85, "slope_cm-1_per_GPa": 5.6, "kinetic_energy_and_motion": "F 100%"}, {"frequency_cm-1": 336, "symmetry": "Au", "allowed_in": "infrared", "gruneisen_parameter": 1.25, "slope_cm-1_per_GPa": 10.7, "kinetic_energy_and_motion": "F 81%, Zn 16%; stretches Zn–F"}, {"frequency_cm-1": 340, "symmetry": "Eu", "allowed_in": "infrared", "gruneisen_parameter": 0.82, "slope_cm-1_per_GPa": 7.1, "kinetic_energy_and_motion": "F 76%; stretches Zn–F"}, {"frequency_cm-1": 562, "symmetry": "Au", "allowed_in": "infrared", "gruneisen_parameter": 0.35, "slope_cm-1_per_GPa": 5.0, "kinetic_energy_and_motion": "F 84%, Pt 16%; stretches Pt–F"}, {"frequency_cm-1": 563, "symmetry": "Eu", "allowed_in": "infrared", "gruneisen_parameter": 0.31, "slope_cm-1_per_GPa": 4.5, "kinetic_energy_and_motion": "F 85%; stretches Pt–F"}, {"frequency_cm-1": 574, "symmetry": "Eg", "allowed_in": "Raman", "gruneisen_parameter": 0.31, "slope_cm-1_per_GPa": 4.5, "kinetic_energy_and_motion": "F 100%; stretches Pt–F"}, {"frequency_cm-1": 618, "symmetry": "Ag", "allowed_in": "Raman", "gruneisen_parameter": 0.18, "slope_cm-1_per_GPa": 2.8, "kinetic_energy_and_motion": "F 100%; stretches Pt–F"}], "bulk_modulus_GPa": 39, "percent_change_of_axes_for_1_percent_of_volume": {"a": 0.51, "c": -0.02}}, "structure": {"cell": {"a": 4.97, "c": 13.79}, "sites": [["Zn", "3a", 0, 0, 0], ["Pt", "3b", 0, 0, 0.5], ["F", "18f", 0.0084, 0.3555, 0.2489]], "relaxed_in": "r²SCAN", "starting_structure": "a measured one from the Crystallography Open Database"}, "ground_state": {"method": "r²SCAN", "program": "dft", "energy_above_hull_meV_per_atom": 0, "magnetic_order": "none"}, "notes_on_the_results": {"notes": ["A separate calculation of its harmonic spectrum, by frozen waves, found no imaginary mode at its own wavevectors."]}, "run_times": {"this_property": ["r²SCAN relaxation in a fixed cell, 5 runs (8 atoms, 432 k-points): from 6 s (1 step) to 12 s (4 steps) on 16 vCPUs (Intel Xeon), summing to 51 s.", "r²SCAN DFPT Γ-point phonons with their ground state, 3 runs (8 atoms, 196 k-points): 8 to 20 s each on 16 vCPUs, summing to 37 s.", "Together these used 23 vCPU-minutes."]}}